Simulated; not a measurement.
{"formula": "MgCrP2O7", "space_group": "C2", "property": "band gap and magnetic moments under pressure", "method": {"name": "r²SCAN+U (U = 1 eV on Cr), from cells of slightly less and more volume with the shape and atoms relaxed, at 0 K", "program": "dft", "known_error": "In our tests of r²SCAN on nine mostly stiff crystals without moments, the gap's dE/d ln V was on average 1.0 eV from the measured one and its dE/dP 7 meV per GPa, though a soft crystal's error per GPa can be many times that, and those tests say nothing of a magnet's slopes."}, "notes": ["The remaining notes are on the crystal's structure and ground state.", "In our tests on oxides, the gap in r²SCAN with a U missed measured ones by 0.5 eV on average, and was about as often too wide as too narrow.", "r²SCAN+U can choose the wrong magnetic order, or give one to a crystal that really has none."], "caution": "The crystal's structure or ground state is in some doubt; see the notes after the results.", "structure": {"cell": {"a": 6.637, "b": 8.337, "c": 4.529, "beta": 105.02}, "sites": [["Mg", "2a", 0, 0, 0], ["Cr", "2a", 0, 0.3773, 0], ["P", "4c", 0.208, 0.677, 0.4098], ["O", "2b", 0, 0.6277, 0.5], ["O", "4c", 0.1268, 0.1865, 0.284], ["O", "4c", 0.1859, 0.8339, 0.2429], ["O", "4c", 0.2372, 0.5343, 0.2115]], "relaxed_in": "r²SCAN+U (U = 1 eV on Cr)", "starting_structure": "a calculated one from the Materials Project"}, "values": {"gap_slope_with_pressure_meV_per_GPa": -10.6, "gap_slope_with_log_volume_eV": 1.21, "least_direct_gap_slope_with_log_volume_eV": 1.17, "log_moment_slope_with_log_volume": 0.06, "hydrostatic_bulk_modulus_GPa": 114}, "ground_state": {"method": "r²SCAN+U", "program": "dft", "energy_above_hull_meV_per_atom": 25, "band_gap_eV": 2.22, "magnetic_order": "antiferromagnetic", "kind_of_order_is_decided_in_this_method": false}, "notes_on_the_results": {"notes": ["With 2% less and more volume (steps of 0.02 in ln V), and the shape and atoms relaxed, in the same magnetic order, the pressure changes by +2.44 and −2.13 GPa, which is a bulk modulus of 114 GPa. Each 1% of volume changes a by 0.45%, b by 0.29% and c by 0.36%, and the angles too.", "The r²SCAN+U gap changes by −24 meV when squeezed and by +25 meV when stretched, so dE/d ln V is 1.21 eV and dE/dP is −10.6 meV per GPa.", "The least direct gap changes by −23 meV when squeezed and by +24 meV when stretched, so its dE/d ln V is 1.17 eV and its dE/dP is −10.2 meV per GPa.", "The integral of the spin density's size, which is 0.37 μB per atom, changes by −0.11% when squeezed and by +0.12% when stretched, so d ln m/d ln V is 0.06.", "The remaining notes are on the crystal's structure and ground state.", "Another structure of this formula, one from the Materials Project in space group P-1, lies 14 meV per atom below the crystal.", "The magnetic order is undecided, since the lowest states are too close to rank with confidence."]}, "run_times": {"this_property": ["r²SCAN+U relaxation in a fixed cell, 7 runs (22 atoms, 144 k-points, spin-polarised): from 36 s (2 steps) to 66 s (6 steps) on 16 vCPUs (AMD EPYC), summing to 5.9 min.", "r²SCAN+U single point with band energies, 3 runs (22 atoms, 144 k-points, bands at 44 k-points, spin-polarised): 27 to 34 s each on 16 vCPUs (AMD EPYC), summing to 89 s.", "Together these used 2.0 vCPU-hours."]}}